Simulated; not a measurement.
{"formula": "La3B2N5", "space_group": "P2_1/c", "property": "band gap under pressure", "method": {"name": "r²SCAN, from cells of slightly less and more volume with the shape and atoms relaxed, at 0 K", "program": "dft", "known_error": "In our tests of r²SCAN on nine mostly stiff crystals without moments, the gap's dE/d ln V was on average 1.0 eV from the measured one and its dE/dP 7 meV per GPa, though a soft crystal's error per GPa can be many times that."}, "notes": ["The remaining notes are on the crystal's structure and ground state.", "The gap in r²SCAN is typically 20 to 30% too narrow, by our tests."], "caution": "Some of these results are doubtful; see the notes after them.", "values": {"gap_slope_with_pressure_meV_per_GPa": -5.5, "gap_slope_with_log_volume_eV": 0.72, "least_direct_gap_slope_with_log_volume_eV": 0.74, "hydrostatic_bulk_modulus_GPa": 130}, "structure": {"cell": {"a": 9.688, "b": 14.803, "c": 7.646, "beta": 89.97}, "sites": [["La", "4e", 0.005, 0.1101, 0.1235], ["La", "4e", 0.0112, 0.1121, 0.6296], ["La", "4e", 0.2991, 0.1931, 0.8783], ["La", "4e", 0.3177, 0.5341, 0.138], ["La", "4e", 0.3257, 0.5304, 0.6171], ["La", "4e", 0.3269, 0.7469, 0.8764], ["B", "4e", 0.0944, 0.748, 0.624], ["B", "4e", 0.2305, 0.1055, 0.3761], ["B", "4e", 0.4395, 0.1421, 0.5341], ["B", "4e", 0.4403, 0.1459, 0.2215], ["N", "4e", 0.0549, 0.236, 0.8777], ["N", "4e", 0.1384, 0.0292, 0.3758], ["N", "4e", 0.1572, 0.0208, 0.8686], ["N", "4e", 0.1615, 0.6624, 0.1214], ["N", "4e", 0.1845, 0.6674, 0.6278], ["N", "4e", 0.2869, 0.1385, 0.5454], ["N", "4e", 0.2878, 0.1407, 0.2092], ["N", "4e", 0.4757, 0.6015, 0.837], ["N", "4e", 0.4737, 0.6092, 0.4105], ["N", "4e", 0.4942, 0.6857, 0.1207]], "relaxed_in": "r²SCAN", "starting_structure": "a measured one from the Crystallography Open Database"}, "ground_state": {"method": "r²SCAN", "program": "dft", "energy_above_hull_meV_per_atom": 0, "band_gap_eV": 1.44, "magnetic_order": "none"}, "notes_on_the_results": {"notes": ["With 2% less and more volume (steps of 0.02 in ln V), and the shape and atoms relaxed, the pressure changes by +2.74 and −2.46 GPa, which is a bulk modulus of 130 GPa. Each 1% of volume changes a by 0.27%, b by 0.37% and c by 0.36%, and the angles too.", "The r²SCAN gap changes by −13 meV when squeezed and by +16 meV when stretched, so dE/d ln V is 0.72 eV and dE/dP is −5.5 meV per GPa.", "The least direct gap changes by −15 meV when squeezed and by +14 meV when stretched, so its dE/d ln V is 0.74 eV and its dE/dP is −5.7 meV per GPa.", "A slope of under 1 eV in the volume is within the method's error, so even its sign is unsure."]}, "run_times": {"this_property": ["r²SCAN relaxation in a fixed cell, 7 runs (80 atoms, 36 k-points): from 78 s (3 steps) to 2.4 min (7 steps) on 16 vCPUs (AMD EPYC), summing to 13 min.", "r²SCAN single point with band energies, 3 runs (80 atoms, 12 k-points, bands at 21 k-points): 39 to 47 s each on 16 vCPUs (AMD EPYC), summing to 2.1 min.", "Together these used 4.0 vCPU-hours."]}}